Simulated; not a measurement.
{"formula": "Li3SmSb2", "space_group": "P-3m1", "property": "point defect", "of": {"defect": "Sn on Sb's site"}, "method": {"name": "HSE06 supercell at one k-point, with the atoms held where r²SCAN left them after a search in PBEsol, and corrected for its size", "program": "VASP 6.6.1, with our DFT code for the band gap and the permittivities, and pydefect 0.10.1 for the correction", "known_error": "Only two deep acceptors' levels were checked, which were 0.06 and 0.13 eV deeper than measured; those tests had no host whose gap r²SCAN closes."}, "notes": ["Charges from +1 to −1 were calculated, in a supercell of 54 atoms whose images lie 10.7 Å apart. There, at one mean-value k-point, away from Γ, VASP relaxed eight defect structures with PBEsol, and then, with r²SCAN, the best at each charge that the defect held. A relaxation stops, often at its first step in the second functional, once it is predicted to gain under 4 meV more in the first or 8 meV in the second, and that gain is counted. One that runs out of steps may have up to 50 meV left. The size correction (after Kumagai and Oba) uses a static permittivity of 26 to 29 by axis, from our DFT code's perturbation theory with r²SCAN. That functional gives this crystal next to no gap, so the permittivity is a rough one, from a coarse k-mesh that avoids the points of high symmetry, and with the response to a field in HSE06.", "Only the nearest neighbours are listed, so longer bonds may be left out.", "The remaining notes are on the crystal's structure and ground state.", "Sm is calculated as trivalent, with its 4f electrons held in the core, so their moment and levels are left out. Its PAW file is pslibrary's, regenerated with an added f projector that was set by agreement with VASP.", "The ground state's values with spin–orbit coupling are our DFT code's without it, plus the changes that VASP finds in r²SCAN, since our DFT code can't add it with our PAW files that hold 4f electrons in the core."], "caution": "Some of these results are doubtful; see the notes after them.", "structure": {"cell": {"a": 4.567, "c": 7.279}, "sites": [["Li", "1a", 0, 0, 0], ["Li", "2d", "1/3", "2/3", 0.1463], ["Sm", "1b", 0, 0, 0.5], ["Sb", "2d", "1/3", "2/3", 0.7526]], "relaxed_in": "r²SCAN", "starting_structure": "a calculated one from the Materials Project"}, "values": {"stable_charges": [0, -1], "further_charges_may_be_stable": true, "transition_levels": [{"charges": "0/-1", "above_valence_band_eV": null, "below_conduction_band_eV": null}]}, "ground_state": {"method": "r²SCAN", "program": "our DFT code", "energy_above_hull_meV_per_atom": 0, "magnetic_order_without_4f_moments": "none"}, "notes_on_the_results": {"notes": ["VASP then ran HSE06 on two of the defect's structures and on the perfect cell, with the atoms held. Those are the states that were stable in r²SCAN or might become so, and the hybrid hasn't tested any other charge. The valence-band top is the perfect cell's highest level, moved by r²SCAN's step from its k-point to the true top, and the gap of 0.1 eV is HSE06's by our DFT code. Spin–orbit coupling is left out, and may narrow that gap by up to a few tenths of an eV. The 4f electrons of Sm are held in the core, so any band edge, level or trapping that they would bring is left out.", "As the Fermi level rises through the gap, the defect's charge goes from 0 to −1. (0/−1) isn't settled: at a charge of 0, not every starting structure settled in the search for a distortion that traps its hole. It isn't known whether the defect can turn positive.", "Counting from the valence-band top, the study from r²SCAN's energies, in the same gap, has (0/−1) not settled.", "At a charge of −1, it has 7 Li at 2.72 to 3.17 Å and 3 Sm at 3.11 to 3.14 Å, where Sb had 7 Li at 2.74 to 3.19 Å and 3 Sm at 3.21 Å.", "In HSE06 some of the charge is in a band at a charge of 0, so that state is left out.", "These further numbers aren't settled. A state at a charge of 0 isn't counted, since some of the charge is in a band. If it is counted, then by HSE06's own states, at 0 and −1, (0/−1) lies 0.00 eV inside the valence band. The energy of so spread a hole depends on the cell. At its one k-point, the perfect crystal's highest filled level lies 0.35 eV below the valence-band top, and the hole gains up to 0.11 eV by exchange with itself.", "In r²SCAN the crystal's bands meet or nearly do, so its step to the valence-band top is rough.", "The remaining notes are on the crystal's structure and ground state.", "The ground state's bands, in r²SCAN, touch or overlap only slightly, and that functional can close a real gap."]}, "run_times": {"this_property": ["Our DFT code, r²SCAN single point, 2 runs (6 atoms): 6 s (100 k-points) and 9 s (320 k-points) on 4 vCPUs (Intel Xeon).", "Our DFT code, HSE06 single point (6 atoms, 144 k-points): 17 s on 16 vCPUs (AMD EPYC).", "Our DFT code, r²SCAN single point with band energies (6 atoms, 196 k-points, bands at 4 k-points): 7 s on 4 vCPUs (Intel Xeon).", "Our DFT code, r²SCAN DFPT permittivity and Born charges with their ground state, stopped by an error (6 atoms, 75 k-points): 41 s on 16 vCPUs (Intel Xeon).", "Our DFT code, HSE06 DFPT permittivity and Born charges with their ground state (6 atoms, 75 k-points): 8.2 min on 16 vCPUs (AMD EPYC).", "Our DFT code, r²SCAN DFPT Γ-point phonons with their ground state (6 atoms, 75 k-points): 5.8 min on 4 vCPUs (Intel Xeon).", "pydefect, finite-size charge corrections, 8 runs: 1 to 3 s each on 4 vCPUs (AMD EPYC), summing to 18 s.", "Its runs, timed or not, include those on the perfect crystal, and the semilocal search for the defect's structures."]}}